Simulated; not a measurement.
{"formula": "BaSr2Zn9", "space_group": "R-3m", "property": "orbital make-up of the electronic states", "method": {"name": "r²SCAN, with Löwdin's projections of the states", "program": "our DFT code", "known_error": "In our tests on 61 crystals, our DFT code and VASP agreed within 0.05 eV on a centre and 1 point on a share nine times in ten, but another choice of orbitals often changes a share by 10 to 60% of itself, and typically moves a centre by 0.1 eV, or by 0.3 for an early metal's d and 0.7 for a metal's p."}, "notes": ["Our DFT code projects the states on free atoms' orbitals, made orthogonal by Löwdin's method, and our own script averages over energy, so counts and shares are approximate.", "A shell's centre is the mean energy of the middle 80% of its filled states, over all its element's atoms, and its marks are the means around their 10% and 90% points. Its count includes its share of the bonds, so a formally empty shell has one too.", "In our tests against measurement (in arXiv:1505.05245 and arXiv:2007.11150), r²SCAN put the d states of Zn and Cd 1.6 to 3.2 eV too high.", "Energies are from the Fermi level, and states are counted down to −17 eV. A shell may have gaps between its marks, so its centre is a mean and needn't be a level. Weight in a distant band can pull a mark far out, and the centre too.", "Densities of states are of both spins, and are converged to about 5%, except beside narrow peaks and in dips. Those at the Fermi level are averaged over about 0.1 eV, so beside a steep edge they take in its tail.", "The empty d shells of Ba and Sr are projected on for the shares, and not for the counts.", "The d shells of Ba and Sr are wide enough to take in part of the neighbours' states, so their weight at the Fermi level can be too high.", "These states are calculated without spin–orbit coupling, which would split Ba 5p."], "caution": "Some of these results are doubtful; see the notes after them.", "structure": {"cell": {"a": 5.759, "c": 26.275}, "sites": [["Ba", "3a", 0, 0, 0], ["Sr", "6c", 0, 0, 0.1442], ["Zn", "3b", 0, 0, 0.5], ["Zn", "6c", 0, 0, 0.3348], ["Zn", "18h", 0.1654, 0.8346, 0.2529]], "relaxed_in": "r²SCAN", "starting_structure": "a calculated one from the Alexandria database"}, "values": {"filled_shells": {"Ba 5p": {"electrons_per_atom": 6.0, "centre_eV": -13.64, "lower_mark_eV": -13.7, "upper_mark_eV": -13.3}, "Zn 3d": {"electrons_per_atom": 10.0, "centre_eV": -7.34, "lower_mark_eV": -7.8, "upper_mark_eV": -7.0}}, "states_at_the_fermi_level_per_eV_per_atom": 0.44, "mean_states_per_eV_per_atom_in_ranges_from_the_fermi_level": {"−1.5 to 0 eV": 0.43, "−0.3 to 0 eV": 0.52, "0 to 0.3 eV": 0.43, "0 to 1.5 eV": 0.44}, "shares_at_the_fermi_level_percent": {"Sr 4d": 28, "Ba 5d": 14, "Zn 3d": 1, "the rest": 56}, "states_at_the_fermi_level_per_eV_per_atom_of_its_element": {"Ba 5d": 0.76, "Sr 4d": 0.75, "Zn 3d": 0.007}}, "ground_state": {"method": "r²SCAN", "program": "our DFT code", "energy_above_hull_meV_per_atom": 72, "magnetic_order": "none"}, "notes_on_the_results": {"notes": ["Within 1.5 eV of the Fermi level the density of states, per eV and atom and averaged over about 0.1 eV, is highest (0.60) at −0.30 eV. Within 1.5 eV of the Fermi level it is lowest (0.24) at the lower end of that range.", "The rest of the states lies in shells that aren't named, such as most elements' outer s, or in no orbital, as between the atoms. At the Fermi level it is so large that the named shells are a poor description. Most metals' empty p shells aren't projected on, so their neighbours' counts and shares take in part of that weight."]}, "run_times": {"this_property": ["Our DFT code, r²SCAN single point with density of states, 2 runs (12 atoms, 7×7×7 k-mesh, 14×14×14 k-mesh for the density of states): 35 to 43 s each on 16 vCPUs (AMD EPYC).", "Of these, the runs added for the analysis of the shells (methods run: r²SCAN) used 9.3 vCPU-minutes.", "Of these, the runs added for the analysis of the Fermi level (methods run: r²SCAN) used 11 vCPU-minutes.", "A calculation may also rest on runs that weren't added for it."]}}